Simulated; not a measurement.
{"material": "amorphous Hf₀.₇Sr₀.₃O₁.₀₃N₀.₄₄ on GaN", "family": "amorphous insulators on GaN and silicon carbide", "design": {"channel": "GaN", "host": "Hf", "guest": "Sr", "share": 0.3, "nitrogen": 0.3}, "what": "one periodic stack of amorphous Hf₀.₇Sr₀.₃O₁.₀₃N₀.₄₄ and GaN(0001), with two interfaces", "formula": "Ga120Hf31Sr13H18N142O51", "method": "Quenched from the melt with the learned potential PET-MAD, and partly relaxed in r²SCAN with the channel's inner planes held. The barriers use this stack's line-up, HSE06 edges for the channel, and dielectric-dependent PBE0 edges for the vibrating glass. The channel is two mirrored halves, whose backs are capped with hydrogen and face each other across a gap.", "check_against_measurements": {"summary": "Barriers for holes were compared with 18 photoemission values from three groups, mostly of simple oxides on GaN. A change of insulator within one group's values was 0.63 eV off, against 1.03 eV for predicting no change, but among the metal oxides alone it was hardly better than predicting no change. Barriers for electrons failed the same check (1.6 eV off, no better than no change), and oxynitrides, the interface's own dipole and the other properties are unchecked.", "properties": {"barrier for holes": {"bar": "missed, with an error in a change of 0.63 eV, where 0.5 was allowed and predicting no change gives 1.03", "least_change_taken_as_resolved": "0.65 eV"}}, "failed": {"barrier for electrons": "an error in a change of 1.63 eV, against a bar of 0.50 and 1.60 for predicting no change"}}, "known_limit": "Against 12 measured cases on GaN and SiC, ten of this method's conduction edges were within about 0.8 eV, as often high as low. MgO's was about 3 eV too low, and that of an oxide of Al and Ti 1.5 eV too high. So a change in the barrier for electrons between insulators was no better than predicting none.", "caveats": ["By our own rule, a cell is partly crystallised if its cations' strongest Bragg peak is over half a perfect crystal's. Glassy ones have 0.15 to 0.4 of it, and some lie between.", "The hybrid's gaps of these glasses can miss those of real films by about 2 eV either way. Silica's is 9.9 eV against a measured 8.9 (Afanas'ev and Stesmans, 2000), and MgO's barriers on GaN are 2.3 eV for holes and 0.1 for electrons, against a measured 1.2 and 2.8 (Supardan and colleagues, 2019)."], "against_photoemission": "This very pair wasn't compared. In the check's HfO₂ on GaN, the barrier for holes is 0.31 eV above the median of 2 series of measurements (whose values span 1.3 eV). Nitrogen moves the valence edge, and this design may miss by another amount.", "quench_ps": 13.8, "partly_crystallised": false, "strongest_bragg_peak_of_the_cations": 0.3, "barriers_ev": {"electrons": 1.732, "holes": -0.606}, "r2scan_gap_at_one_k_point_ev": 1.537, "largest_force_left_ev_angstrom": 0.173, "structure_from_learned_potential": {"lattice_angstrom": [[9.567, 5.524, 0.0], [-9.567, 5.524, 0.0], [0.0, 0.0, 47.742]], "sites_fractional": [["Ga", 0.0003, 0.4981, 0.5869], ["Ga", 0.1632, 0.8307, 0.5874], ["Ga", 0.9992, 0.0016, 0.5862], ["Ga", 0.1683, 0.338, 0.5913], ["Ga", 0.341, 0.6698, 0.585], ["Ga", 0.3293, 0.1624, 0.5854], ["Ga", 0.4993, 0.5053, 0.5913], ["Ga", 0.6663, 0.8357, 0.588], ["Ga", 0.4953, 0.9984, 0.5868], ["Ga", 0.6678, 0.3342, 0.5786], ["Ga", 0.8275, 0.6683, 0.5906], ["Ga", 0.8382, 0.1695, 0.5882], ["N", 0.1678, 0.6658, 0.5744], ["N", 0.3293, 0.9964, 0.5732], ["N", 0.1664, 0.1704, 0.5741], ["N", 0.3347, 0.4987, 0.5748], ["N", 0.5035, 0.8382, 0.573], ["N", 0.4993, 0.3356, 0.5757], ["N", 0.6639, 0.6668, 0.5749], ["N", 0.8322, 0.0015, 0.5738], ["N", 0.6672, 0.1656, 0.5746], ["N", 0.8348, 0.5044, 0.5749], ["N", 0.9958, 0.8304, 0.5752], ["N", 0.002, 0.3342, 0.5742], ["Ga", 0.1673, 0.667, 0.5331], ["Ga", 0.3325, 0.9989, 0.5326], ["Ga", 0.1658, 0.1678, 0.5333], ["Ga", 0.3331, 0.4986, 0.5337], ["Ga", 0.5011, 0.8338, 0.5326], ["Ga", 0.4975, 0.3345, 0.5326], ["Ga", 0.6661, 0.6665, 0.534], ["Ga", 0.8328, 0.9998, 0.5331], ["Ga", 0.6671, 0.1639, 0.5323], ["Ga", 0.8365, 0.5039, 0.5325], ["Ga", 0.9993, 0.8328, 0.5336], ["Ga", 0.0011, 0.3331, 0.5335], ["N", 0.0, 0.5, 0.5199], ["N", 0.1667, 0.8333, 0.5199], ["N", 0.0, 0.0, 0.5199], ["N", 0.1667, 0.3333, 0.5199], ["N", 0.3333, 0.6667, 0.5199], ["N", 0.3333, 0.1667, 0.5199], ["N", 0.5, 0.5, 0.5199], ["N", 0.6667, 0.8333, 0.5199], ["N", 0.5, 0.0, 0.5199], ["N", 0.6667, 0.3333, 0.5199], ["N", 0.8333, 0.6667, 0.5199], ["N", 0.8333, 0.1667, 0.5199], ["Ga", 0.0, 0.5, 0.4789], ["Ga", 0.1667, 0.8333, 0.4789], ["Ga", 0.0, 0.0, 0.4789], ["Ga", 0.1667, 0.3333, 0.4789], ["Ga", 0.3333, 0.6667, 0.4789], ["Ga", 0.3333, 0.1667, 0.4789], ["Ga", 0.5, 0.5, 0.4789], ["Ga", 0.6667, 0.8333, 0.4789], ["Ga", 0.5, 0.0, 0.4789], ["Ga", 0.6667, 0.3333, 0.4789], ["Ga", 0.8333, 0.6667, 0.4789], ["Ga", 0.8333, 0.1667, 0.4789], ["N", 0.1667, 0.6667, 0.4655], ["N", 0.3333, 1.0, 0.4655], ["N", 0.1667, 0.1667, 0.4655], ["N", 0.3333, 0.5, 0.4655], ["N", 0.5, 0.8333, 0.4655], ["N", 0.5, 0.3333, 0.4655], ["N", 0.6667, 0.6667, 0.4655], ["N", 0.8333, 1.0, 0.4655], ["N", 0.6667, 0.1667, 0.4655], ["N", 0.8333, 0.5, 0.4655], ["N", 0.0, 0.8333, 0.4655], ["N", 1.0, 0.3333, 0.4655], ["Ga", 0.1667, 0.6667, 0.4245], ["Ga", 0.3333, 1.0, 0.4245], ["Ga", 0.1667, 0.1667, 0.4245], ["Ga", 0.3333, 0.5, 0.4245], ["Ga", 0.5, 0.8333, 0.4245], ["Ga", 0.5, 0.3333, 0.4245], ["Ga", 0.6667, 0.6667, 0.4245], ["Ga", 0.8333, 1.0, 0.4245], ["Ga", 0.6667, 0.1667, 0.4245], ["Ga", 0.8333, 0.5, 0.4245], ["Ga", 0.0, 0.8333, 0.4245], ["Ga", 1.0, 0.3333, 0.4245], ["N", 0.0, 0.5, 0.4111], ["N", 0.1667, 0.8333, 0.4111], ["N", 0.0, 0.0, 0.4111], ["N", 0.1667, 0.3333, 0.4111], ["N", 0.3333, 0.6667, 0.4111], ["N", 0.3333, 0.1667, 0.4111], ["N", 0.5, 0.5, 0.4111], ["N", 0.6667, 0.8333, 0.4111], ["N", 0.5, 0.0, 0.4111], ["N", 0.6667, 0.3333, 0.4111], ["N", 0.8333, 0.6667, 0.4111], ["N", 0.8333, 0.1667, 0.4111], ["Ga", 0.0, 0.5, 0.3701], ["Ga", 0.1667, 0.8333, 0.3701], ["Ga", 0.0, 0.0, 0.3701], ["Ga", 0.1667, 0.3333, 0.3701], ["Ga", 0.3333, 0.6667, 0.3701], ["Ga", 0.3333, 0.1667, 0.3701], ["Ga", 0.5, 0.5, 0.3701], ["Ga", 0.6667, 0.8333, 0.3701], ["Ga", 0.5, 0.0, 0.3701], ["Ga", 0.6667, 0.3333, 0.3701], ["Ga", 0.8333, 0.6667, 0.3701], ["Ga", 0.8333, 0.1667, 0.3701], ["N", 0.1667, 0.6667, 0.3567], ["N", 0.3333, 1.0, 0.3567], ["N", 0.1667, 0.1667, 0.3567], ["N", 0.3333, 0.5, 0.3567], ["N", 0.5, 0.8333, 0.3567], ["N", 0.5, 0.3333, 0.3567], ["N", 0.6667, 0.6667, 0.3567], ["N", 0.8333, 1.0, 0.3567], ["N", 0.6667, 0.1667, 0.3567], ["N", 0.8333, 0.5, 0.3567], ["N", 0.0, 0.8333, 0.3567], ["N", 1.0, 0.3333, 0.3567], ["H", 0.3333, 1.0, 0.3353], ["H", 0.1667, 0.1667, 0.3353], ["H", 0.3333, 0.5, 0.3353], ["H", 0.5, 0.8333, 0.3353], ["H", 0.6667, 0.6667, 0.3353], ["H", 0.6667, 0.1667, 0.3353], ["H", 0.8333, 0.5, 0.3353], ["H", 0.0, 0.8333, 0.3353], ["H", 1.0, 0.3333, 0.3353], ["Ga", 0.9969, 0.5016, 0.9998], ["Ga", 0.1627, 0.8312, 0.001], ["Ga", 0.9988, 0.9985, 0.0024], ["Ga", 0.1625, 0.3337, 0.999], ["Ga", 0.3317, 0.6636, 0.0009], ["Ga", 0.3275, 0.1658, 0.9999], ["Ga", 0.494, 0.4972, 0.9954], ["Ga", 0.661, 0.8317, 0.0003], ["Ga", 0.4977, 0.9977, 0.9983], ["Ga", 0.6653, 0.3321, 0.0086], ["Ga", 0.8281, 0.663, 0.9961], ["Ga", 0.8291, 0.1604, 0.0017], ["N", 0.1625, 0.6641, 0.0135], ["N", 0.3312, 0.0006, 0.0129], ["N", 0.1642, 0.1684, 0.0138], ["N", 0.3317, 0.496, 0.0129], ["N", 0.4975, 0.8332, 0.0141], ["N", 0.4968, 0.3326, 0.0123], ["N", 0.6607, 0.6614, 0.0112], ["N", 0.8303, 0.9963, 0.0144], ["N", 0.6635, 0.1637, 0.0142], ["N", 0.8313, 0.5015, 0.0134], ["N", 0.9941, 0.8271, 0.0136], ["N", 0.9948, 0.3333, 0.0129], ["Ga", 0.1666, 0.6665, 0.0545], ["Ga", 0.3334, 0.0001, 0.054], ["Ga", 0.1664, 0.1673, 0.0546], ["Ga", 0.3337, 0.4995, 0.0538], ["Ga", 0.4999, 0.8333, 0.0545], ["Ga", 0.4971, 0.3339, 0.0548], ["Ga", 0.6657, 0.6653, 0.053], ["Ga", 0.8328, 0.9988, 0.055], ["Ga", 0.6659, 0.1639, 0.0556], ["Ga", 0.8358, 0.5032, 0.0551], ["Ga", 0.999, 0.8318, 0.0543], ["Ga", 0.0002, 0.3338, 0.0542], ["N", 0.0, 0.5, 0.0678], ["N", 0.1667, 0.8333, 0.0678], ["N", 0.0, 0.0, 0.0678], ["N", 0.1667, 0.3333, 0.0678], ["N", 0.3333, 0.6667, 0.0678], ["N", 0.3333, 0.1667, 0.0678], ["N", 0.5, 0.5, 0.0678], ["N", 0.6667, 0.8333, 0.0678], ["N", 0.5, 0.0, 0.0678], ["N", 0.6667, 0.3333, 0.0678], ["N", 0.8333, 0.6667, 0.0678], ["N", 0.8333, 0.1667, 0.0678], ["Ga", 0.0, 0.5, 0.1088], ["Ga", 0.1667, 0.8333, 0.1088], ["Ga", 0.0, 0.0, 0.1088], ["Ga", 0.1667, 0.3333, 0.1088], ["Ga", 0.3333, 0.6667, 0.1088], ["Ga", 0.3333, 0.1667, 0.1088], ["Ga", 0.5, 0.5, 0.1088], ["Ga", 0.6667, 0.8333, 0.1088], ["Ga", 0.5, 0.0, 0.1088], ["Ga", 0.6667, 0.3333, 0.1088], ["Ga", 0.8333, 0.6667, 0.1088], ["Ga", 0.8333, 0.1667, 0.1088], ["N", 0.1667, 0.6667, 0.1222], ["N", 0.3333, 1.0, 0.1222], ["N", 0.1667, 0.1667, 0.1222], ["N", 0.3333, 0.5, 0.1222], ["N", 0.5, 0.8333, 0.1222], ["N", 0.5, 0.3333, 0.1222], ["N", 0.6667, 0.6667, 0.1222], ["N", 0.8333, 1.0, 0.1222], ["N", 0.6667, 0.1667, 0.1222], ["N", 0.8333, 0.5, 0.1222], ["N", 0.0, 0.8333, 0.1222], ["N", 1.0, 0.3333, 0.1222], ["Ga", 0.1667, 0.6667, 0.1632], ["Ga", 0.3333, 1.0, 0.1632], ["Ga", 0.1667, 0.1667, 0.1632], ["Ga", 0.3333, 0.5, 0.1632], ["Ga", 0.5, 0.8333, 0.1632], ["Ga", 0.5, 0.3333, 0.1632], ["Ga", 0.6667, 0.6667, 0.1632], ["Ga", 0.8333, 1.0, 0.1632], ["Ga", 0.6667, 0.1667, 0.1632], ["Ga", 0.8333, 0.5, 0.1632], ["Ga", 0.0, 0.8333, 0.1632], ["Ga", 1.0, 0.3333, 0.1632], ["N", 0.0, 0.5, 0.1766], ["N", 0.1667, 0.8333, 0.1766], ["N", 0.0, 0.0, 0.1766], ["N", 0.1667, 0.3333, 0.1766], ["N", 0.3333, 0.6667, 0.1766], ["N", 0.3333, 0.1667, 0.1766], ["N", 0.5, 0.5, 0.1766], ["N", 0.6667, 0.8333, 0.1766], ["N", 0.5, 0.0, 0.1766], ["N", 0.6667, 0.3333, 0.1766], ["N", 0.8333, 0.6667, 0.1766], ["N", 0.8333, 0.1667, 0.1766], ["Ga", 0.0, 0.5, 0.2176], ["Ga", 0.1667, 0.8333, 0.2176], ["Ga", 0.0, 0.0, 0.2176], ["Ga", 0.1667, 0.3333, 0.2176], ["Ga", 0.3333, 0.6667, 0.2176], ["Ga", 0.3333, 0.1667, 0.2176], ["Ga", 0.5, 0.5, 0.2176], ["Ga", 0.6667, 0.8333, 0.2176], ["Ga", 0.5, 0.0, 0.2176], ["Ga", 0.6667, 0.3333, 0.2176], ["Ga", 0.8333, 0.6667, 0.2176], ["Ga", 0.8333, 0.1667, 0.2176], ["N", 0.1667, 0.6667, 0.231], ["N", 0.3333, 1.0, 0.231], ["N", 0.1667, 0.1667, 0.231], ["N", 0.3333, 0.5, 0.231], ["N", 0.5, 0.8333, 0.231], ["N", 0.5, 0.3333, 0.231], ["N", 0.6667, 0.6667, 0.231], ["N", 0.8333, 1.0, 0.231], ["N", 0.6667, 0.1667, 0.231], ["N", 0.8333, 0.5, 0.231], ["N", 0.0, 0.8333, 0.231], ["N", 1.0, 0.3333, 0.231], ["H", 0.3333, 1.0, 0.2524], ["H", 0.1667, 0.1667, 0.2524], ["H", 0.3333, 0.5, 0.2524], ["H", 0.5, 0.8333, 0.2524], ["H", 0.6667, 0.6667, 0.2524], ["H", 0.6667, 0.1667, 0.2524], ["H", 0.8333, 0.5, 0.2524], ["H", 0.0, 0.8333, 0.2524], ["H", 1.0, 0.3333, 0.2524], ["O", 0.9975, 0.0125, 0.6251], ["Sr", 0.2673, 0.2427, 0.7692], ["O", 0.6243, 0.3088, 0.7192], ["O", 0.8511, 0.1798, 0.6269], ["O", 0.1682, 0.1465, 0.9131], ["N", 0.9311, 0.3529, 0.8491], ["O", 0.8005, 0.6535, 0.6289], ["Hf", 0.6701, 0.9973, 0.9332], ["N", 0.8284, 0.3356, 0.6766], ["Hf", 0.5123, 0.8617, 0.652], ["N", 0.485, 0.1245, 0.6774], ["N", 0.832, 0.6586, 0.9565], ["Hf", 0.1109, 0.3747, 0.8679], ["O", 0.1901, 0.0945, 0.7242], ["N", 0.5122, 0.0017, 0.9594], ["N", 0.8184, 0.8569, 0.6778], ["O", 0.8066, 0.5695, 0.7482], ["Hf", 0.8453, 0.8423, 0.9426], ["O", 0.7008, 0.0824, 0.7846], ["Hf", 0.8638, 0.7743, 0.7547], ["Sr", 0.6168, 0.062, 0.8321], ["O", 0.2627, 0.589, 0.7836], ["Sr", 0.9927, 0.0143, 0.8158], ["Hf", 0.2905, 0.34, 0.9353], ["O", 0.1766, 0.719, 0.7304], ["Hf", 0.1781, 0.8991, 0.7385], ["Sr", 0.0369, 0.418, 0.7979], ["O", 0.472, 0.4751, 0.782], ["Sr", 0.8911, 0.6604, 0.8505], ["O", 0.3103, 0.4282, 0.8971], ["N", 0.3178, 0.819, 0.671], ["Hf", 0.861, 0.1375, 0.7585], ["N", 0.1452, 0.5282, 0.6776], ["O", 0.3165, 0.1754, 0.9603], ["O", 0.4928, 0.8488, 0.9127], ["O", 0.4568, 0.835, 0.852], ["O", 0.6798, 0.0111, 0.6744], ["O", 0.2999, 0.5319, 0.7273], ["O", 0.6599, 0.5395, 0.6834], ["O", 0.4658, 0.4567, 0.9571], ["Sr", 0.2786, 0.8539, 0.8768], ["Hf", 0.3097, 0.6982, 0.707], ["Hf", 0.3206, 0.9936, 0.6527], ["O", 0.0047, 0.3602, 0.9035], ["Sr", 0.4849, 0.6666, 0.8806], ["O", 0.8603, 0.5254, 0.8969], ["Sr", 0.9538, 0.5011, 0.7205], ["N", 0.8685, 0.9695, 0.7369], ["Hf", 0.6544, 0.6803, 0.6544], ["O", 0.1461, 0.7715, 0.8333], ["O", 0.3334, 0.6711, 0.9631], ["O", 0.5126, 0.5104, 0.6302], ["O", 0.2734, 0.1151, 0.8193], ["O", 0.145, 0.9821, 0.6699], ["Hf", 0.8058, 0.3336, 0.8817], ["Hf", 0.6331, 0.5027, 0.7249], ["O", 0.6886, 0.0647, 0.729], ["O", 0.4266, 0.3699, 0.7275], ["Hf", 0.9876, 0.0086, 0.8885], ["Hf", 0.2268, 0.9262, 0.8059], ["O", 0.8233, 0.1545, 0.9627], ["Hf", 0.3589, 0.7218, 0.8173], ["O", 0.3664, 0.6886, 0.6241], ["Sr", 0.968, 0.7357, 0.6654], ["O", 0.337, 0.0096, 0.916], ["N", 0.1671, 0.3383, 0.6308], ["O", 0.3342, 0.2527, 0.6742], ["N", 0.8105, 0.9544, 0.9098], ["Hf", 0.8371, 0.0061, 0.6486], ["O", 0.937, 0.8843, 0.8566], ["Sr", 0.5373, 0.2144, 0.9364], ["O", 0.0275, 0.1948, 0.7843], ["Sr", 0.3382, 0.4579, 0.6818], ["N", 0.3975, 0.9144, 0.7973], ["N", 0.3956, 0.0483, 0.7408], ["O", 0.5936, 0.553, 0.8465], ["Sr", 0.422, 0.3006, 0.8541], ["N", 0.9875, 0.8101, 0.718], ["O", 0.0078, 0.4993, 0.626], ["Hf", 0.174, 0.1724, 0.6463], ["N", 0.0849, 0.8919, 0.7751], ["O", 0.3203, 0.1412, 0.6239], ["O", 0.0079, 0.9867, 0.9637], ["O", 0.6856, 0.856, 0.9616], ["N", 0.4743, 0.8087, 0.737], ["Hf", 0.612, 0.6207, 0.8076], ["N", 0.0045, 0.8485, 0.9136], ["Hf", 0.9972, 0.9877, 0.7041], ["Hf", 0.4313, 0.6239, 0.7598], ["O", 0.4758, 0.993, 0.6252], ["O", 0.1601, 0.8106, 0.6266], ["O", 0.9281, 0.3317, 0.7514], ["O", 0.2547, 0.537, 0.8442], ["O", 0.1717, 0.6995, 0.9145], ["Hf", 0.3432, 0.8199, 0.9409], ["N", 0.5159, 0.7193, 0.6807], ["O", 0.1688, 0.8324, 0.9615], ["O", 0.8135, 0.7387, 0.7981], ["O", 0.7271, 0.1902, 0.9141], ["N", 0.6663, 0.8448, 0.6277], ["Hf", 0.9722, 0.3256, 0.9438], ["N", 0.5328, 0.7411, 0.8], ["O", 0.9725, 0.4927, 0.9595], ["N", 0.6454, 0.6892, 0.739], ["O", 0.0734, 0.1822, 0.8602], ["N", 0.1445, 0.338, 0.9594], ["Hf", 0.4021, 0.19, 0.7105], ["Hf", 0.1775, 0.9979, 0.9374], ["Hf", 0.1966, 0.6547, 0.6432], ["O", 0.6153, 0.2521, 0.8635], ["Hf", 0.991, 0.3466, 0.655], ["O", 0.0106, 0.1593, 0.6741], ["Hf", 0.6627, 0.8532, 0.7142], ["Hf", 0.9782, 0.6535, 0.9292], ["Sr", 0.5924, 0.3502, 0.6485], ["Hf", 0.5134, 0.9796, 0.7604], ["Hf", 0.6716, 0.1778, 0.6963]]}, "structure_after_r2scan": {"lattice_angstrom": [[9.567, 5.524, 0.0], [-9.567, 5.524, 0.0], [0.0, 0.0, 47.742]], "sites_fractional": [["Ga", 0.0018, 0.4976, 0.5873], ["Ga", 0.1647, 0.8308, 0.5878], ["Ga", 0.0011, 0.0018, 0.5867], ["Ga", 0.1705, 0.338, 0.5916], ["Ga", 0.3427, 0.6693, 0.5856], ["Ga", 0.3307, 0.162, 0.5859], ["Ga", 0.5018, 0.5056, 0.5918], ["Ga", 0.6683, 0.8356, 0.5886], ["Ga", 0.4966, 0.9977, 0.5873], ["Ga", 0.6692, 0.3341, 0.5788], ["Ga", 0.8297, 0.6688, 0.5908], ["Ga", 0.8401, 0.1696, 0.5883], ["N", 0.1695, 0.6656, 0.5744], ["N", 0.3308, 0.9962, 0.5733], ["N", 0.1681, 0.1699, 0.5741], ["N", 0.3374, 0.4994, 0.5748], ["N", 0.5047, 0.8378, 0.5731], ["N", 0.5006, 0.3353, 0.5754], ["N", 0.6658, 0.6668, 0.5749], ["N", 0.8344, 0.0018, 0.5739], ["N", 0.6684, 0.1653, 0.5745], ["N", 0.8365, 0.5041, 0.5748], ["N", 0.998, 0.8311, 0.5751], ["N", 0.0036, 0.3344, 0.5741], ["Ga", 0.1676, 0.6669, 0.5335], ["Ga", 0.3325, 0.9988, 0.533], ["Ga", 0.1658, 0.1678, 0.5337], ["Ga", 0.3334, 0.4987, 0.5341], ["Ga", 0.5012, 0.8337, 0.533], ["Ga", 0.4975, 0.3346, 0.5331], ["Ga", 0.6662, 0.6667, 0.5344], ["Ga", 0.8331, 0.9997, 0.5335], ["Ga", 0.6672, 0.1637, 0.5327], ["Ga", 0.8368, 0.5041, 0.5329], ["Ga", 0.9994, 0.8331, 0.534], ["Ga", 0.0015, 0.3332, 0.5338], ["N", 0.0, 0.5, 0.5199], ["N", 0.1667, 0.8333, 0.5199], ["N", 0.0, 0.0, 0.5199], ["N", 0.1667, 0.3333, 0.5199], ["N", 0.3333, 0.6667, 0.5199], ["N", 0.3333, 0.1667, 0.5199], ["N", 0.5, 0.5, 0.5199], ["N", 0.6667, 0.8333, 0.5199], ["N", 0.5, 0.0, 0.5199], ["N", 0.6667, 0.3333, 0.5199], ["N", 0.8333, 0.6667, 0.5199], ["N", 0.8333, 0.1667, 0.5199], ["Ga", 0.0, 0.5, 0.4789], ["Ga", 0.1667, 0.8333, 0.4789], ["Ga", 0.0, 0.0, 0.4789], ["Ga", 0.1667, 0.3333, 0.4789], ["Ga", 0.3333, 0.6667, 0.4789], ["Ga", 0.3333, 0.1667, 0.4789], ["Ga", 0.5, 0.5, 0.4789], ["Ga", 0.6667, 0.8333, 0.4789], ["Ga", 0.5, 0.0, 0.4789], ["Ga", 0.6667, 0.3333, 0.4789], ["Ga", 0.8333, 0.6667, 0.4789], ["Ga", 0.8333, 0.1667, 0.4789], ["N", 0.1667, 0.6667, 0.4655], ["N", 0.3333, 1.0, 0.4655], ["N", 0.1667, 0.1667, 0.4655], ["N", 0.3333, 0.5, 0.4655], ["N", 0.5, 0.8333, 0.4655], ["N", 0.5, 0.3333, 0.4655], ["N", 0.6667, 0.6667, 0.4655], ["N", 0.8333, 1.0, 0.4655], ["N", 0.6667, 0.1667, 0.4655], ["N", 0.8333, 0.5, 0.4655], ["N", 0.0, 0.8333, 0.4655], ["N", 1.0, 0.3333, 0.4655], ["Ga", 0.1667, 0.6667, 0.4245], ["Ga", 0.3333, 1.0, 0.4245], ["Ga", 0.1667, 0.1667, 0.4245], ["Ga", 0.3333, 0.5, 0.4245], ["Ga", 0.5, 0.8333, 0.4245], ["Ga", 0.5, 0.3333, 0.4245], ["Ga", 0.6667, 0.6667, 0.4245], ["Ga", 0.8333, 1.0, 0.4245], ["Ga", 0.6667, 0.1667, 0.4245], ["Ga", 0.8333, 0.5, 0.4245], ["Ga", 0.0, 0.8333, 0.4245], ["Ga", 1.0, 0.3333, 0.4245], ["N", 0.0, 0.5, 0.4111], ["N", 0.1667, 0.8333, 0.4111], ["N", 0.0, 0.0, 0.4111], ["N", 0.1667, 0.3333, 0.4111], ["N", 0.3333, 0.6667, 0.4111], ["N", 0.3333, 0.1667, 0.4111], ["N", 0.5, 0.5, 0.4111], ["N", 0.6667, 0.8333, 0.4111], ["N", 0.5, 0.0, 0.4111], ["N", 0.6667, 0.3333, 0.4111], ["N", 0.8333, 0.6667, 0.4111], ["N", 0.8333, 0.1667, 0.4111], ["Ga", 0.0, 0.5, 0.3701], ["Ga", 0.1667, 0.8333, 0.3701], ["Ga", 0.0, 0.0, 0.3701], ["Ga", 0.1667, 0.3333, 0.3701], ["Ga", 0.3333, 0.6667, 0.3701], ["Ga", 0.3333, 0.1667, 0.3701], ["Ga", 0.5, 0.5, 0.3701], ["Ga", 0.6667, 0.8333, 0.3701], ["Ga", 0.5, 0.0, 0.3701], ["Ga", 0.6667, 0.3333, 0.3701], ["Ga", 0.8333, 0.6667, 0.3701], ["Ga", 0.8333, 0.1667, 0.3701], ["N", 0.1667, 0.6667, 0.3567], ["N", 0.3333, 1.0, 0.3567], ["N", 0.1667, 0.1667, 0.3567], ["N", 0.3333, 0.5, 0.3567], ["N", 0.5, 0.8333, 0.3567], ["N", 0.5, 0.3333, 0.3567], ["N", 0.6667, 0.6667, 0.3567], ["N", 0.8333, 1.0, 0.3567], ["N", 0.6667, 0.1667, 0.3567], ["N", 0.8333, 0.5, 0.3567], ["N", 0.0, 0.8333, 0.3567], ["N", 1.0, 0.3333, 0.3567], ["H", 0.3333, 1.0, 0.3353], ["H", 0.1667, 0.1667, 0.3353], ["H", 0.3333, 0.5, 0.3353], ["H", 0.5, 0.8333, 0.3353], ["H", 0.6667, 0.6667, 0.3353], ["H", 0.6667, 0.1667, 0.3353], ["H", 0.8333, 0.5, 0.3353], ["H", 0.0, 0.8333, 0.3353], ["H", 1.0, 0.3333, 0.3353], ["Ga", 0.9983, 0.5023, 0.9988], ["Ga", 0.1634, 0.8329, 0.0001], ["Ga", 0.002, 0.0011, 0.0022], ["Ga", 0.1643, 0.3371, 0.9977], ["Ga", 0.3335, 0.6664, 0.0004], ["Ga", 0.3298, 0.167, 0.9992], ["Ga", 0.4963, 0.4987, 0.997], ["Ga", 0.6629, 0.8336, 0.0008], ["Ga", 0.499, 0.0004, 0.9983], ["Ga", 0.6668, 0.3332, 0.0081], ["Ga", 0.831, 0.6664, 0.9965], ["Ga", 0.8332, 0.1644, 0.0021], ["N", 0.1632, 0.6658, 0.013], ["N", 0.3313, 0.0015, 0.0129], ["N", 0.167, 0.1717, 0.0133], ["N", 0.3324, 0.4987, 0.013], ["N", 0.4993, 0.8354, 0.0141], ["N", 0.498, 0.3323, 0.013], ["N", 0.6632, 0.6639, 0.0119], ["N", 0.8334, 0.9987, 0.0145], ["N", 0.6661, 0.1656, 0.0145], ["N", 0.8333, 0.5028, 0.0132], ["N", 0.9969, 0.8303, 0.0138], ["N", 0.9985, 0.3366, 0.0132], ["Ga", 0.1665, 0.6667, 0.0539], ["Ga", 0.3331, 0.0001, 0.0537], ["Ga", 0.1669, 0.1681, 0.0541], ["Ga", 0.3332, 0.4997, 0.0536], ["Ga", 0.4999, 0.8335, 0.0543], ["Ga", 0.4972, 0.3335, 0.0547], ["Ga", 0.6661, 0.6658, 0.0532], ["Ga", 0.8333, 0.9991, 0.0549], ["Ga", 0.666, 0.1642, 0.0554], ["Ga", 0.8362, 0.5033, 0.0547], ["Ga", 0.9996, 0.8323, 0.0542], ["Ga", 0.0011, 0.3346, 0.054], ["N", 0.0, 0.5, 0.0678], ["N", 0.1667, 0.8333, 0.0678], ["N", 0.0, 0.0, 0.0678], ["N", 0.1667, 0.3333, 0.0678], ["N", 0.3333, 0.6667, 0.0678], ["N", 0.3333, 0.1667, 0.0678], ["N", 0.5, 0.5, 0.0678], ["N", 0.6667, 0.8333, 0.0678], ["N", 0.5, 0.0, 0.0678], ["N", 0.6667, 0.3333, 0.0678], ["N", 0.8333, 0.6667, 0.0678], ["N", 0.8333, 0.1667, 0.0678], ["Ga", 0.0, 0.5, 0.1088], ["Ga", 0.1667, 0.8333, 0.1088], ["Ga", 0.0, 0.0, 0.1088], ["Ga", 0.1667, 0.3333, 0.1088], ["Ga", 0.3333, 0.6667, 0.1088], ["Ga", 0.3333, 0.1667, 0.1088], ["Ga", 0.5, 0.5, 0.1088], ["Ga", 0.6667, 0.8333, 0.1088], ["Ga", 0.5, 0.0, 0.1088], ["Ga", 0.6667, 0.3333, 0.1088], ["Ga", 0.8333, 0.6667, 0.1088], ["Ga", 0.8333, 0.1667, 0.1088], ["N", 0.1667, 0.6667, 0.1222], ["N", 0.3333, 1.0, 0.1222], ["N", 0.1667, 0.1667, 0.1222], ["N", 0.3333, 0.5, 0.1222], ["N", 0.5, 0.8333, 0.1222], ["N", 0.5, 0.3333, 0.1222], ["N", 0.6667, 0.6667, 0.1222], ["N", 0.8333, 1.0, 0.1222], ["N", 0.6667, 0.1667, 0.1222], ["N", 0.8333, 0.5, 0.1222], ["N", 0.0, 0.8333, 0.1222], ["N", 1.0, 0.3333, 0.1222], ["Ga", 0.1667, 0.6667, 0.1632], ["Ga", 0.3333, 1.0, 0.1632], ["Ga", 0.1667, 0.1667, 0.1632], ["Ga", 0.3333, 0.5, 0.1632], ["Ga", 0.5, 0.8333, 0.1632], ["Ga", 0.5, 0.3333, 0.1632], ["Ga", 0.6667, 0.6667, 0.1632], ["Ga", 0.8333, 1.0, 0.1632], ["Ga", 0.6667, 0.1667, 0.1632], ["Ga", 0.8333, 0.5, 0.1632], ["Ga", 0.0, 0.8333, 0.1632], ["Ga", 1.0, 0.3333, 0.1632], ["N", 0.0, 0.5, 0.1766], ["N", 0.1667, 0.8333, 0.1766], ["N", 0.0, 0.0, 0.1766], ["N", 0.1667, 0.3333, 0.1766], ["N", 0.3333, 0.6667, 0.1766], ["N", 0.3333, 0.1667, 0.1766], ["N", 0.5, 0.5, 0.1766], ["N", 0.6667, 0.8333, 0.1766], ["N", 0.5, 0.0, 0.1766], ["N", 0.6667, 0.3333, 0.1766], ["N", 0.8333, 0.6667, 0.1766], ["N", 0.8333, 0.1667, 0.1766], ["Ga", 0.0, 0.5, 0.2176], ["Ga", 0.1667, 0.8333, 0.2176], ["Ga", 0.0, 0.0, 0.2176], ["Ga", 0.1667, 0.3333, 0.2176], ["Ga", 0.3333, 0.6667, 0.2176], ["Ga", 0.3333, 0.1667, 0.2176], ["Ga", 0.5, 0.5, 0.2176], ["Ga", 0.6667, 0.8333, 0.2176], ["Ga", 0.5, 0.0, 0.2176], ["Ga", 0.6667, 0.3333, 0.2176], ["Ga", 0.8333, 0.6667, 0.2176], ["Ga", 0.8333, 0.1667, 0.2176], ["N", 0.1667, 0.6667, 0.231], ["N", 0.3333, 1.0, 0.231], ["N", 0.1667, 0.1667, 0.231], ["N", 0.3333, 0.5, 0.231], ["N", 0.5, 0.8333, 0.231], ["N", 0.5, 0.3333, 0.231], ["N", 0.6667, 0.6667, 0.231], ["N", 0.8333, 1.0, 0.231], ["N", 0.6667, 0.1667, 0.231], ["N", 0.8333, 0.5, 0.231], ["N", 0.0, 0.8333, 0.231], ["N", 1.0, 0.3333, 0.231], ["H", 0.3333, 1.0, 0.2524], ["H", 0.1667, 0.1667, 0.2524], ["H", 0.3333, 0.5, 0.2524], ["H", 0.5, 0.8333, 0.2524], ["H", 0.6667, 0.6667, 0.2524], ["H", 0.6667, 0.1667, 0.2524], ["H", 0.8333, 0.5, 0.2524], ["H", 0.0, 0.8333, 0.2524], ["H", 1.0, 0.3333, 0.2524], ["O", 0.0013, 0.0138, 0.6252], ["Sr", 0.2671, 0.2519, 0.7705], ["O", 0.6285, 0.3077, 0.7194], ["O", 0.854, 0.1806, 0.6266], ["O", 0.1714, 0.152, 0.9127], ["N", 0.8761, 0.3089, 0.8482], ["O", 0.8063, 0.6541, 0.6287], ["Hf", 0.674, 0.0078, 0.9356], ["N", 0.8273, 0.3297, 0.6766], ["Hf", 0.5155, 0.8604, 0.6524], ["N", 0.4875, 0.1233, 0.6783], ["N", 0.8417, 0.6695, 0.9573], ["Hf", 0.0656, 0.3566, 0.862], ["O", 0.1952, 0.0958, 0.7253], ["N", 0.5115, 0.01, 0.9597], ["N", 0.8245, 0.8596, 0.6778], ["O", 0.8112, 0.5684, 0.7492], ["Hf", 0.8477, 0.8485, 0.9431], ["O", 0.6962, 0.0755, 0.7846], ["Hf", 0.8677, 0.7735, 0.7554], ["Sr", 0.6493, 0.0055, 0.8313], ["O", 0.2681, 0.5667, 0.783], ["Sr", 0.0005, 0.0109, 0.8165], ["Hf", 0.3012, 0.3426, 0.9363], ["O", 0.1763, 0.715, 0.7311], ["Hf", 0.1812, 0.8977, 0.7391], ["Sr", 0.0295, 0.4206, 0.7944], ["O", 0.484, 0.4747, 0.7821], ["Sr", 0.8798, 0.6909, 0.8557], ["O", 0.371, 0.4359, 0.9], ["N", 0.3197, 0.8178, 0.6709], ["Hf", 0.8579, 0.1306, 0.7586], ["N", 0.1445, 0.5278, 0.6775], ["O", 0.3169, 0.1733, 0.9598], ["O", 0.5027, 0.8627, 0.9133], ["O", 0.4515, 0.7972, 0.8527], ["O", 0.6822, 0.0106, 0.6741], ["O", 0.3022, 0.5293, 0.7262], ["O", 0.6736, 0.544, 0.6837], ["O", 0.4703, 0.4564, 0.9598], ["Sr", 0.2847, 0.8456, 0.875], ["Hf", 0.3095, 0.6975, 0.7075], ["Hf", 0.3257, 0.995, 0.6532], ["O", 0.0109, 0.3736, 0.9008], ["Sr", 0.5243, 0.6808, 0.8856], ["O", 0.8657, 0.5346, 0.897], ["Sr", 0.9527, 0.4989, 0.7192], ["N", 0.8711, 0.9673, 0.7375], ["Hf", 0.6609, 0.6823, 0.6551], ["O", 0.1249, 0.8323, 0.8387], ["O", 0.3376, 0.681, 0.963], ["O", 0.52, 0.5105, 0.6302], ["O", 0.2805, 0.1346, 0.8158], ["O", 0.1514, 0.9855, 0.6703], ["Hf", 0.7877, 0.3352, 0.8836], ["Hf", 0.6404, 0.5021, 0.7252], ["O", 0.6846, 0.0542, 0.7295], ["O", 0.4332, 0.3734, 0.7282], ["Hf", 0.978, 0.0132, 0.888], ["Hf", 0.2348, 0.9416, 0.8065], ["O", 0.8306, 0.1625, 0.9638], ["Hf", 0.3607, 0.7053, 0.8155], ["O", 0.3679, 0.6875, 0.6243], ["Sr", 0.9725, 0.7408, 0.6659], ["O", 0.3305, 0.999, 0.9151], ["N", 0.1722, 0.3388, 0.6306], ["O", 0.3385, 0.2538, 0.6749], ["N", 0.8211, 0.9771, 0.9132], ["Hf", 0.8412, 0.008, 0.649], ["O", 0.8651, 0.8957, 0.8567], ["Sr", 0.5287, 0.2154, 0.9304], ["O", 0.0161, 0.1906, 0.7864], ["Sr", 0.341, 0.4597, 0.6811], ["N", 0.389, 0.8944, 0.7994], ["N", 0.3985, 0.0451, 0.7422], ["O", 0.5981, 0.564, 0.847], ["Sr", 0.4044, 0.3143, 0.8586], ["N", 0.9918, 0.8123, 0.7183], ["O", 0.0089, 0.4981, 0.6261], ["Hf", 0.1792, 0.1738, 0.6471], ["N", 0.0899, 0.8882, 0.7757], ["O", 0.3229, 0.142, 0.6241], ["O", 0.0128, 0.989, 0.9637], ["O", 0.6873, 0.8592, 0.9624], ["N", 0.4748, 0.8014, 0.7372], ["Hf", 0.62, 0.6214, 0.8074], ["N", 0.9965, 0.8508, 0.9114], ["Hf", 0.0024, 0.9909, 0.7052], ["Hf", 0.4385, 0.615, 0.7579], ["O", 0.4789, 0.9935, 0.6253], ["O", 0.1615, 0.8107, 0.6265], ["O", 0.9283, 0.323, 0.7486], ["O", 0.1981, 0.5204, 0.8392], ["O", 0.1729, 0.7028, 0.9144], ["Hf", 0.3457, 0.8277, 0.94], ["N", 0.5202, 0.7176, 0.6803], ["O", 0.1678, 0.8355, 0.9607], ["O", 0.8208, 0.7454, 0.7986], ["O", 0.7434, 0.2071, 0.9173], ["N", 0.6707, 0.8462, 0.6278], ["Hf", 0.9722, 0.3273, 0.9413], ["N", 0.5419, 0.7431, 0.7989], ["O", 0.9731, 0.492, 0.9588], ["N", 0.6507, 0.6877, 0.7388], ["O", 0.0774, 0.1837, 0.8596], ["N", 0.1453, 0.3442, 0.9582], ["Hf", 0.4058, 0.1905, 0.7117], ["Hf", 0.1762, 0.0013, 0.9354], ["Hf", 0.1977, 0.6546, 0.6433], ["O", 0.5899, 0.2761, 0.8785], ["Hf", 0.9924, 0.3456, 0.6556], ["O", 0.0149, 0.1625, 0.674], ["Hf", 0.6652, 0.8518, 0.7146], ["Hf", 0.9826, 0.658, 0.9292], ["Sr", 0.6019, 0.3525, 0.6503], ["Hf", 0.5087, 0.9682, 0.7616], ["Hf", 0.6725, 0.1723, 0.6972]]}, "definitions": "The barrier for holes is the channel's valence edge less the insulator's, and that for electrons is the insulator's conduction edge less the channel's. By our own rule, the glass's valence edge passes over one filled level for every 20 anions, which in oxides usually puts it 0.2 to 0.7 eV under the highest, and with nitrogen can put it further. Its conduction edge passes over up to as many empty levels that are spread over fewer than ten atoms.", "run_times": ["r²SCAN and HSE06 on the channel's crystal (4 atoms): 11 s on 16 vCPUs (Intel Xeon).", "melt, quench and vibrations of the glass with PET-MAD, 6 runs (99 atoms): 633 to 1,628 s each on 4 vCPUs (AMD EPYC, Intel Xeon).", "r²SCAN relaxation of the glass in the DFT code, 6 runs (99 atoms): 252 to 571 s each on 16 vCPUs (Intel Xeon).", "levels of the glass in the DFT code, once with HSE06 and twice with dielectric-dependent PBE0, 6 runs (99 atoms): 800 to 1,305 s each on 16 vCPUs (Intel Xeon).", "melt and quench of the insulator on the channel with PET-MAD, 10 runs (285 atoms): 949 to 1,520 s each on 16 vCPUs (AMD EPYC).", "r²SCAN relaxation of the stack in the DFT code, 10 runs (375 atoms): 633 to 1,257 s each on 16 vCPUs (Intel Xeon)."]}